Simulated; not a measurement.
{"formula": "MgIn4Sn", "space_group": "C2/c", "property": "orbital make-up of the electronic states", "method": {"name": "r²SCAN, with Löwdin's projections of the states", "program": "our DFT code", "known_error": "In our tests on 61 crystals, our DFT code and VASP agreed within 0.05 eV on a centre and 1 point on a share nine times in ten, but another choice of orbitals often changes a share by 10 to 60% of itself, and typically moves a centre by 0.1 eV, or by 0.3 for an early metal's d and 0.7 for a metal's p."}, "notes": ["Our DFT code projects the states on free atoms' orbitals, made orthogonal by Löwdin's method, and our own script averages over energy, so counts and shares are approximate.", "A shell's centre is the mean energy of the middle 80% of its filled states, over all its element's atoms, and its marks are the means around their 10% and 90% points. Its count includes its share of the bonds, so a formally empty shell has one too.", "Energies are from the Fermi level, and states are counted down to −17 eV. A shell may have gaps between its marks, so its centre is a mean and needn't be a level. Weight in a distant band can pull a mark far out, and the centre too.", "Densities of states are of both spins, and are converged to about 5%, except beside narrow peaks and in dips. Those at the Fermi level are averaged over about 0.1 eV, so beside a steep edge they take in its tail.", "The rest of the states lies in shells that aren't named, such as most elements' outer s, or in no orbital, as between the atoms. Most metals' empty p shells aren't projected on, so their neighbours' counts and shares take in part of that weight.", "These states are calculated without spin–orbit coupling, which would split In 5p and Sn 5p.", "The remaining notes are on the crystal's structure and ground state.", "r²SCAN puts grey tin, the reference for Sn, about 0.1 eV per atom too far below white tin, the metal (against the real difference in Mehl et al., arXiv:2010.07168). So a metal's formation energy can be about 0.1 eV too high for each Sn atom, as our fit to measured intermetallics also finds, with a wide scatter. That changes its energy above the hull only where elemental Sn is a competing phase."], "values": {"filled_shells": {"In 5s": {"electrons_per_atom": 1.3, "centre_eV": -4.87, "lower_mark_eV": -8.6, "upper_mark_eV": -1.1}, "In 5p": {"electrons_per_atom": 1.9, "centre_eV": -3.49, "lower_mark_eV": -8.0, "upper_mark_eV": -0.6}, "Sn 5s": {"electrons_per_atom": 1.6, "centre_eV": -6.78, "lower_mark_eV": -9.5, "upper_mark_eV": -2.0}, "Sn 5p": {"electrons_per_atom": 2.8, "centre_eV": -2.98, "lower_mark_eV": -6.7, "upper_mark_eV": -0.6}}, "states_at_the_fermi_level_per_eV_per_atom": 0.42, "mean_states_per_eV_per_atom_in_ranges_from_the_fermi_level": {"−1.5 to 0 eV": 0.43, "−0.3 to 0 eV": 0.41, "0 to 0.3 eV": 0.45, "0 to 1.5 eV": 0.45}, "shares_at_the_fermi_level_percent": {"In 5p": 51, "In 5s": 18, "Sn 5p": 17, "Sn 5s": 4, "the rest": 10}, "states_at_the_fermi_level_per_eV_per_atom_of_its_element": {"In 5s": 0.11, "In 5p": 0.32, "Sn 5s": 0.095, "Sn 5p": 0.43}}, "structure": {"cell": {"a": 6.2, "b": 17.702, "c": 5.644, "beta": 96.55}, "sites": [["Mg", "4e", 0, 0.2025, 0.25], ["In", "8f", 0.2485, 0.0413, 0.2492], ["In", "8f", 0.2493, 0.137, 0.7474], ["Sn", "4e", 0, 0.7017, 0.25]], "relaxed_in": "r²SCAN", "starting_structure": "a calculated one from the Alexandria database"}, "ground_state": {"method": "r²SCAN", "program": "our DFT code", "energy_above_hull_meV_per_atom": 69, "magnetic_order": "none"}, "notes_on_the_results": {"notes": ["Within 1.5 eV of the Fermi level the density of states, per eV and atom and averaged over about 0.1 eV, is highest (0.50) at the upper end of that range. Within 1.5 eV of the Fermi level it is lowest (0.41) at −0.15 eV."]}, "run_times": {"this_property": ["Our DFT code, r²SCAN single point with density of states (12 atoms, 252 k-points, 12×12×12 k-mesh for the density of states): 62 s on 16 vCPUs (AMD EPYC)."]}}